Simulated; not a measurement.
{"formula": "C10H6Br6HgN2", "space_group": "C2/m", "property": "band gap under pressure", "method": {"name": "r²SCAN+rVV10, from cells of slightly less and more volume with the shape and atoms relaxed, at 0 K", "program": "dft", "known_error": "In our tests of r²SCAN on nine mostly stiff crystals without moments, the gap's dE/d ln V was on average 1.0 eV from the measured one and its dE/dP 7 meV per GPa, though a soft crystal's error per GPa can be many times that."}, "notes": ["Its molecules, chains or layers are only weakly bound to one another, so the modulus, and any slope per GPa, is rough.", "The slopes leave out spin–orbit coupling, which can change them.", "The remaining notes are on the crystal's structure and ground state.", "The gap in r²SCAN+rVV10 is typically 20 to 30% too narrow, by our tests."], "caution": "Some of these results are doubtful; see the notes after them.", "values": {"gap_slope_with_pressure_meV_per_GPa": -64.5, "gap_slope_with_log_volume_eV": 0.9, "least_direct_gap_slope_with_log_volume_eV": -0.35, "hydrostatic_bulk_modulus_GPa": 14.0}, "structure": {"cell": {"a": 20.134, "b": 20.606, "c": 3.912, "beta": 100.02}, "sites": [["Hg", "2a", 0, 0, 0], ["Hg", "2b", 0, 0.5, 0], ["C", "4g", 0, 0.2463, 0], ["C", "4i", 0.2503, 0, 0.88], ["C", "8j", 0.0537, 0.3488, 0.1653], ["C", "8j", 0.0548, 0.2815, 0.1687], ["C", "8j", 0.1548, 0.0563, 0.0324], ["C", "8j", 0.218, 0.0574, 0.9361], ["N", "4g", 0, 0.3809, 0], ["N", "4i", 0.1244, 0, 0.0737], ["H", "4g", 0, 0.1938, 0], ["H", "4i", 0.2987, 0, 0.7945], ["H", "8j", 0.0955, 0.3776, 0.2967], ["H", "8j", 0.1278, 0.1004, 0.0712], ["Br", "4h", 0, 0.0959, 0.5], ["Br", "4i", 0.3994, 0, 0.4221], ["Br", "8j", 0.1316, 0.2376, 0.406], ["Br", "8j", 0.2399, 0.3626, 0.1288]], "relaxed_in": "r²SCAN+rVV10", "starting_structure": "a measured one from the Crystallography Open Database"}, "ground_state": {"method": "r²SCAN+rVV10", "program": "dft", "energy_above_hull_meV_per_atom": 281, "band_gap_eV": 2.8, "band_gap_with_spin_orbit_eV": 2.76, "magnetic_order": "none"}, "notes_on_the_results": {"notes": ["With 2% less and more volume (steps of 0.02 in ln V), and the shape and atoms relaxed, the pressure changes by +0.30 and −0.26 GPa, which is a bulk modulus of 14.0 GPa. Each 1% of volume changes a by 0.32%, b by 0.29% and c by 0.36%, and the angles too.", "The r²SCAN+rVV10 gap changes by −19 meV when squeezed and by +17 meV when stretched, so dE/d ln V is 0.90 eV and dE/dP is −64.5 meV per GPa.", "The least direct gap changes by +5 meV when squeezed and by −9 meV when stretched, so its dE/d ln V is −0.35 eV and its dE/dP is 25.0 meV per GPa. The two sides differ, so that slope is rough.", "A slope of under 1 eV in the volume is within the method's error, so even its sign is unsure.", "The remaining notes are on the crystal's structure and ground state.", "Its volume ends 6% smaller than in the measured structure from which it began. The calculation leaves out thermal and zero-point expansion.", "The crystal's relaxation began in space group P-1 with 50 atoms in the primitive cell, and ended within 0.03 Å of the higher symmetry of space group C2/m."]}, "run_times": {"this_property": ["r²SCAN+rVV10 relaxation in a fixed cell, 11 runs (50 atoms, 56 k-points): from 31 s (1 step) to 2.2 min (8 steps) on 16 vCPUs (AMD EPYC), summing to 14 min.", "r²SCAN+rVV10 single point with band energies, 3 runs (50 atoms): from 14 s (12 k-points, bands at 27 k-points) to 22 s (16 k-points, bands at 28 k-points) on 16 vCPUs (AMD EPYC), summing to 52 s.", "Together these used 3.9 vCPU-hours."]}}